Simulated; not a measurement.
{"formula": "CsMnPuI6", "space_group": "P312", "property": "effective masses", "method": {"name": "r²SCAN+U+rVV10 without spin–orbit coupling or phonons, as the bare bands' conductivity masses, averaged over each edge's carriers at 300 K", "program": "The DFT code and BoltzTraP2 26.3.1"}, "notes": ["A carrier's mass is the harmonic mean over directions.", "The distance to the next band is the least at one k-point, among the states within 0.1 eV of the edge.", "The masses are averaged over magnetic domains.", "The moments are held in their order, which a real crystal may have lost at 300 K. Another order, even of nearly the same energy, can halve or double a heavy mass.", "Values are capped at 50 mₑ. A heavier mass is only rough, and the interpolation's noise can make it far too light.", "These masses can depend strongly on the U, and with the same U two codes differed by a quarter in one of our tests. Real carriers in such a crystal may hop as small polarons, which are left out.", "In reality an actinide's 5f bands are much changed by spin–orbit coupling and by correlation, which are left out, so the figures for any edge that is made of them are only a rough guide.", "The remaining notes are on the crystal's structure and ground state.", "A partly filled 5f shell has several states in r²SCAN, and a calculation can end in one that is up to 0.1 eV per atom above the lowest, with another gap and another ranking of the magnetic orders.", "r²SCAN puts the filled 5f levels of plutonium too high and the empty ones too low, so the real gap may be much wider than r²SCAN's, as it was by 1.5 to 2 eV in our tests of three dioxides.", "With spin–orbit coupling a gap in r²SCAN+U+rVV10 is usually too narrow, so it needn't be nearer the real one than the gap without.", "r²SCAN+U+rVV10 can choose the wrong magnetic order, or give one to a crystal that really has none."], "caution": "Some of these results are doubtful; see the notes after them.", "values": {"electron_mass_mₑ": "over 50", "electron_masses_by_direction_mₑ": {"in the ab plane": "over 50", "along c": "over 50"}, "electron_density_of_states_mass_mₑ": 21, "effective_density_of_conduction_states_at_300_K_per_cm3": 2.4e+21, "distance_to_the_next_conduction_band_of_its_spin_eV": 0.0, "hole_mass_mₑ": "over 50", "hole_masses_by_direction_mₑ": {"in the ab plane": "over 50", "along c": "over 50"}, "hole_density_of_states_mass_mₑ": 18, "effective_density_of_valence_states_at_300_K_per_cm3": 2e+21, "distance_to_the_next_valence_band_of_its_spin_eV": 0.14}, "structure": {"cell": {"a": 7.714, "c": 8.502}, "sites": [["Cs", "1a", 0, 0, 0], ["Mn", "1d", "1/3", "2/3", 0.5], ["Pu", "1f", "2/3", "1/3", 0.5], ["I", "6l", 0.017, 0.3711, 0.297]], "relaxed_in": "r²SCAN+U+rVV10 (U = 1.7 eV on Mn)", "starting_structure": "a calculated one from the Alexandria database"}, "ground_state": {"method": "r²SCAN+U+rVV10", "program": "dft", "energy_above_hull_meV_per_atom": 57, "magnetic_order": "antiferromagnetic"}, "notes_on_the_results": {"notes": ["Electrons: 430 mₑ in the ab plane and 180 along c, with a harmonic mean of 290. Their density-of-states mass, with all bands and valleys, is 20.9 mₑ. At the edge's own wavevector, the next band of its spin lies 0.05 eV higher. Among the states within 0.1 eV of the edge, that vertical distance falls to zero.", "Holes: 1200 mₑ in the ab plane and 19000 along c, with a harmonic mean of 1800. Their density-of-states mass, with all bands and valleys, is 18.3 mₑ. At the edge's own wavevector, the next band of its spin lies 0.20 eV lower. Among the states within 0.1 eV of the edge, that vertical distance falls to about 0.14 eV.", "The gap of these bands, 1.06 eV, is well under HSE06's, 2.89, so their edges may be other states than the real ones, or have other shapes.", "The magnetic cell is twice as large as the crystal's primitive cell. That folds the bands, so the next band can be the same one, brought from another wavevector.", "The remaining notes are on the crystal's structure and ground state.", "The ground state's moments on plutonium are the spins alone, without the orbital moments that spin–orbit coupling brings. The real moments on plutonium, and their order, may be quite different, or they may vanish.", "In its magnetic order, a distortion shifts atoms by up to 0.02 Å, which is averaged out in the structure that is given.", "The ground state's band edges weren't searched for again with spin–orbit coupling, so its gap with that may be too wide."], "on_the_method": {"known_error": "We have no test on magnets or on bands as narrow as its electrons' and holes', whose masses depend strongly on the functional and the U, and whose real carriers often hop as small polarons."}}, "run_times": {"this_property": ["r²SCAN+U+rVV10 single point with band energies, 4 runs (18 atoms, 48 k-points, spin-polarised): from 8.0 min (bands at 26 k-points) to 36 min (bands at 320 k-points) on 16 vCPUs, summing to 95 min.", "BoltzTraP2, band interpolation and Boltzmann transport (18 atoms, 12 bands, 26 irreducible k-points): 2 s on 4 vCPUs (Intel Xeon).", "Together these used 25 vCPU-hours."]}}